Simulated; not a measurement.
{"formula": "VFePt", "space_group": "Cmcm", "property": "magnetocrystalline anisotropy and orbital moments", "method": {"name": "r²SCAN with spin–orbit coupling, in the projected form, by second variation, summed by tetrahedra", "program": "dft", "known_error": "On 20 ferromagnetic metals in our tests, given their measured structures and orders, it had the measured easy direction for 16 and the anisotropy constant within a factor of two for 10, but another order can reverse its sign. r²SCAN has no unique form for spins that can tilt. On 60 random magnets with small cells, in the DFT code but with smearing, older PAW data and coarser k-meshes, the spin–orbit part in its multicollinear form, which we trust less, differed from the projected form's by a median of 21%, and had the other sign for 6. In the projected form, second variation came within 10% of self-consistent runs for 56 of the 58 of those that had both."}, "notes": ["These values belong to the calculated collinear order, which may well not be the real one, and another order would have others.", "With so heavy an element, second variation can be a third off a self-consistent result.", "The anisotropy is for 0 K, and includes the dipolar energy. We haven't tested the orbital moments against measurements.", "The remaining notes are on the crystal's structure and ground state.", "r²SCAN puts the magnetic metals Cr, Fe and Co too low in energy beside many of their compounds, so one that has been made can seem unstable, most of all where that element is among its competing phases.", "r²SCAN can give a metal moments that are too large, or that the real one lacks, and can choose the wrong order.", "r²SCAN's large moments on V made several metals' volumes over 5% too large in our tests."], "structure": {"cell": {"a": 3.822, "b": 10.974, "c": 3.95}, "sites": [["V", "4c", 0, 0.0958, 0.25], ["Fe", "4c", 0, 0.7505, 0.25], ["Pt", "4c", 0, 0.4129, 0.25]], "relaxed_in": "r²SCAN", "starting_structure": "a calculated one from the Alexandria database"}, "values": {"anisotropy_constant_MJ_per_m3": 8.33, "anisotropy_energy_meV_per_magnetic_atom": 1.1, "easy_axis": "b", "hard_axis": "c", "direction_is_clear_of_the_k_point_error": true, "orbital_moments_μB": {"spins along b": {"V": -0.006, "Fe": 0.064, "Pt": 0.034}, "spins along a": {"V": 0.002, "Fe": 0.047, "Pt": 0.027}}}, "ground_state": {"method": "r²SCAN", "program": "dft", "energy_above_hull_meV_per_atom": 83, "magnetic_order": "antiferromagnetic"}, "notes_on_the_results": {"notes": ["In the calculated order, spins are opposed in all of the Fe–V pairs at 2.56 Å and in all at 2.60 Å. The real crystal's pattern can be another.", "Spin–orbit coupling is added to the collinear state by second variation. In r²SCAN the spin moments within atomic spheres are V ±1.75, Fe ±2.98, Pt ±0.08 μB. The magnetic atoms are taken to be those of V and Fe.", "The easiest direction is b. Spins along a cost 1.08 meV per magnetic atom more, and along c, the hardest, 1.18. The barrier between the first two is K = 8.33 MJ/m³, to within about 0.19 from the k-points and how they are summed.", "In meV per magnetic atom, the energy along a less that along b is made of +1.12 from spin–orbit coupling in second variation with smearing, +0.02 from removing the smearing and −0.06 from the dipolar fields between the atoms (without a sample's shape). Half the change in each element's spin–orbit energy is V −0.04, Fe −0.01, Pt +1.15. That splits what two elements cause together equally between them, and would add up to the first part if second order were exact.", "Orbital moments are means over a site's atoms, projected on orthogonalised (Löwdin) atomic orbitals, in second variation, and positive where parallel to the atom's spin.", "The dipolar part is summed over the spin density of the run without spin–orbit coupling. It leaves out each atom's field on itself, taking an atom to be all the points that lie nearest to it.", "In its projected form, r²SCAN sees the spin density only along the direction that is being tested, so a tilt of the spins away from that direction has no exchange field.", "The finest k-mesh has 2,304 points. The directions' energies are summed on it by tetrahedra, which have no smearing but converge more slowly with the k-mesh. The density, the spin and orbital moments and the elements' shares have a Gaussian smearing of 0.1 eV. The PAW data and the cutoff, of 627 eV, are the defaults of the DFT code."]}, "run_times": {"this_property": ["r²SCAN single point (12 atoms, 288 k-points, spin-polarised): 41 s on 8 vCPUs (Intel Xeon).", "NumPy and SciPy, dipolar sum over the spin density: 5 s on 8 vCPUs (Intel Xeon).", "r²SCAN single point with force-theorem magnetic anisotropy, continued from the converged state (12 atoms, 288 k-points, 2,304-point k-mesh for the non-self-consistent bands, spin-polarised): 8.8 min on 8 vCPUs (Intel Xeon).", "Together these used 76 vCPU-minutes."]}}